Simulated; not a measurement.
{"material": "amorphous SiO₂/largely crystalline HfO₂ with an oxide layer of 75% Ti and 25% Ho", "family": "dipole layers between amorphous silica and largely crystalline hafnia", "design": {"dopant": "Ho", "codopant": "Ti", "share": 75}, "added_cations_1e14_per_cm2": {"Ho": 1.81, "Ti": 5.44}, "method": "Learned potentials made this structure. NEP89 quenched the two films, and PET-MAD relaxed them, and then, with every mass set to 25 u, melted the middle of the stack at 5000 K, held it at 3200 K for 4.5 ps, cooled it to 1400 K in 9 ps and then to 100 K, and relaxed it. r²SCAN in our DFT code at 500 eV (PAW, Γ point, dipole correction) then relaxed it for up to 12 steps, towards 0.12 eV/Å. Atoms tagged 0 stayed where the potentials put them, and those tagged 2 moved as one body. The undoped stacks' and crystalline oxides' values were calculated beforehand in our DFT code, with the same PAW files. A threshold shift is the vacuum step of a blank, which is the same stack with a layer of HfO₂, less this stack's. The learned potential is poor for open 4f shells, so it melted Y in place of Ho, and only the DFT relaxation tells the two apart. There Ho is trivalent, with its 4f electrons held in the core, so their levels are left out of the gap.", "check_against_measurements": "This method missed its check: for six elements, differences between mean shifts were 0.32 V off, where 0.25 was allowed and predicting no change gives 0.44. That supports a large change's direction, and not its size. The other quantities are unchecked. No measured shift was compared for Ho. Measured with Ti alone, in other stacks: about +0.25 V for 1 nm of its oxide (Maeng et al., Applied Physics Letters 96, 082905, 2010).", "limits": "There is no silicon channel, gate metal or fixed charge, and the layer was put at the interface by hand. The potentials have no explicit long-range electrostatics. PET-MAD's energies favour large dipoles more than r²SCAN's do, so it probably exaggerates differences between layers. The slab's free faces can set its gap. The melt's height is fixed by an assumed volume for each oxide, which the added thickness mostly repeats.", "note": "This is one small glass. Its step scatters from glass to glass by 0.6 to 1.2 V, depending on the layer, so only the mean of many is a prediction. A state's shares are as our DFT code divides it among the atoms, and another division would give other shares.", "caution": "Some of these results are doubtful; see the notes after them.", "zero_of_the_shifts": "The blank only adds HfO₂ to HfO₂, which should shift nothing, yet its vacuum step lies 0.26 ± 0.05 V from that of the stack with no layer, for an unknown cause. So the zero of these shifts is unsure by about that much, and those from the blank were mostly more negative than the measured ones. This layer's mean shift is negative from the blank and positive from the stack with no layer, so the calculation doesn't show which way it moves a threshold.", "threshold_shift_of_all_cells_V": {"mean": -0.212, "standard_error": 0.063, "cells": 127, "mean_from_the_stack_with_no_layer": 0.057}, "r2SCAN": {"vacuum_step_hafnia_less_silica_eV": -1.444, "slab_gap_eV": 3.181, "highest_filled_state_shares": {"Si": 0.0, "O": 0.95, "Hf": 0.05, "Ho": 0.0, "Ti": 0.0}, "lowest_empty_state_shares": {"Si": 0.01, "O": 0.21, "Hf": 0.03, "Ho": 0.01, "Ti": 0.75}, "threshold_shift_V": -0.182, "largest_force_left_eV_per_angstrom": 0.101, "dopants": {"Ho": {"effective_coordination_number": 5.14, "oxygen_bond_angstrom": 2.248, "share_of_its_oxygens_on_Si": 0.42, "share_of_its_oxygens_on_Hf": 0.5}, "Ti": {"effective_coordination_number": 4.11, "oxygen_bond_angstrom": 1.844, "share_of_its_oxygens_on_Si": 0.54, "share_of_its_oxygens_on_Hf": 0.46}}, "Si_O_Si_bridges": 38, "oxygens_on_one_Si": 20, "O_O_bonds": 0}, "structure_from_the_learned_potentials": {"cell_angstrom": [10.5, 10.5, 29.0], "elements": "Si Si O O Si O O Si O Si Si Si O O O O Si Si O O O O Si O O O O O Si O Si O O O O O Si O Si O Si O O O O O O O O O Si O Si Si Si Si O Si O O O O O Si Si O O O O O O Si O O O O O O Hf O O O O O Hf O O Hf O Hf O O Hf O O O Hf Hf O Hf Hf O O Hf O O O O Hf Hf O Hf Hf Hf O O O O Hf O O O O O O O Hf O Hf Hf O O Hf O O O O Hf Hf Hf O Hf O O O O Ho O O O Ti O Ti O O O Ti O Ho O O O Ti Ti Ti O O", "tags": "10011110111001011101001010100101101010011100011111101000111000010011101011221221211222222111112112122221121222212121111222111111212221212121112211111111111111111111111", "positions_angstrom": [[4.999, 3.936, 11.17], [10.06, 7.42, 6.275], [2.42, 7.739, 7.413], [3.807, 7.865, 9.654], [5.798, 4.566, 18.491], [0.735, 3.58, 9.395], [5.528, 4.876, 12.325], [6.4, 3.985, 6.821], [5.122, 9.884, 10.129], [9.015, 6.61, 15.673], [6.638, 0.756, 12.511], [7.18, 6.887, 5.968], [9.618, 8.591, 7.326], [1.214, 3.936, 13.8], [2.889, 2.609, 8.337], [0.817, 9.15, 9.742], [10.204, 3.688, 10.607], [7.539, 4.206, 9.614], [6.654, 5.325, 5.878], [9.499, 7.708, 11.052], [2.307, 5.9, 5.617], [6.117, 7.909, 5.238], [2.657, 8.131, 13.218], [0.992, 3.598, 6.811], [4.017, 4.445, 9.987], [8.722, 7.001, 5.409], [10.181, 10.166, 11.831], [6.251, 1.048, 8.385], [8.091, 9.01, 7.691], [2.778, 6.642, 13.996], [3.432, 8.661, 8.263], [1.845, 0.818, 10.584], [0.044, 6.363, 15.198], [0.709, 1.144, 8.258], [6.285, 3.47, 10.28], [4.889, 4.062, 7.39], [8.859, 6.242, 11.323], [2.571, 5.163, 8.092], [4.986, 8.916, 5.863], [5.291, 0.025, 16.218], [1.515, 0.051, 9.197], [4.52, 5.397, 17.823], [0.806, 8.001, 5.37], [0.138, 6.085, 7.035], [6.625, 2.439, 6.24], [7.294, 2.096, 13.157], [6.957, 0.863, 10.945], [4.253, 2.652, 11.858], [10.079, 5.15, 11.335], [7.83, 5.715, 10.182], [4.755, 8.464, 10.847], [2.778, 10.134, 8.256], [0.218, 8.762, 11.226], [1.266, 2.675, 8.146], [3.678, 4.028, 8.457], [6.469, 0.862, 6.76], [8.055, 6.35, 12.759], [3.939, 1.766, 13.163], [5.694, 2.976, 18.176], [7.447, 4.266, 8.02], [7.717, 10.283, 6.704], [4.834, 8.659, 7.469], [3.55, 8.438, 5.176], [6.51, 0.055, 9.634], [1.484, 5.181, 6.866], [7.299, 7.582, 7.454], [0.026, 2.613, 11.747], [7.691, 9.512, 9.186], [7.556, 10.046, 13.136], [5.354, 0.035, 5.835], [3.786, 8.403, 12.115], [2.321, 7.546, 5.798], [2.731, 9.637, 18.244], [8.104, 4.343, 20.223], [3.702, 4.37, 23.773], [6.148, 7.864, 23.82], [8.118, 0.913, 20.099], [6.467, 6.112, 22.008], [7.584, 0.864, 22.288], [0.416, 3.42, 16.381], [3.747, 6.109, 21.812], [4.919, 7.785, 19.488], [2.477, 7.93, 20.21], [9.001, 9.612, 21.812], [7.585, 4.364, 22.294], [8.955, 7.865, 23.769], [3.701, 0.865, 23.764], [2.336, 7.862, 22.29], [6.143, 0.86, 23.813], [1.242, 8.181, 18.429], [5.159, 0.702, 19.348], [8.315, 5.186, 15.586], [8.597, 6.175, 19.319], [4.277, 7.851, 16.418], [8.949, 0.866, 23.765], [0.441, 8.83, 16.723], [4.18, 5.954, 15.9], [10.249, 6.112, 23.397], [0.199, 10.148, 19.069], [2.336, 4.364, 22.294], [5.001, 9.61, 23.392], [6.466, 2.614, 22.006], [1.221, 9.613, 22.01], [1.619, 0.929, 18.369], [7.102, 5.411, 18.168], [6.146, 4.359, 23.824], [2.461, 4.841, 16.084], [8.995, 2.618, 21.812], [4.998, 6.111, 23.4], [2.333, 0.864, 22.293], [3.746, 2.62, 21.814], [9.064, 9.159, 16.466], [7.588, 7.862, 22.294], [3.685, 6.22, 19.676], [1.217, 6.112, 22.003], [10.113, 7.662, 19.456], [9.93, 4.801, 18.301], [0.467, 2.532, 19.103], [9.081, 2.676, 19.689], [8.953, 4.37, 23.77], [3.749, 9.61, 21.808], [1.216, 2.613, 22.003], [2.728, 0.943, 20.18], [7.72, 7.828, 20.18], [2.876, 2.67, 18.135], [3.752, 2.482, 14.597], [4.055, 9.516, 19.74], [5.786, 8.197, 14.209], [10.248, 9.612, 23.399], [1.486, 4.257, 18.176], [0.898, 7.86, 23.82], [0.892, 0.864, 23.822], [4.998, 2.613, 23.399], [8.385, 2.522, 17.766], [0.896, 4.36, 23.82], [5.107, 4.52, 19.995], [3.705, 7.863, 23.762], [8.945, 9.44, 19.761], [10.247, 2.613, 23.397], [1.716, 2.233, 14.942], [8.48, 7.95, 14.862], [4.14, 2.522, 19.686], [6.472, 9.611, 22.0], [8.995, 6.114, 21.812], [2.399, 1.173, 13.134], [8.844, 7.17, 17.195], [7.048, 4.402, 13.786], [8.561, 2.893, 15.101], [8.3, 0.357, 15.715], [5.102, 0.589, 13.073], [4.582, 9.206, 15.302], [7.95, 9.679, 18.033], [9.173, 3.776, 16.664], [0.036, 1.261, 14.021], [2.47, 4.391, 20.056], [8.779, 3.27, 10.007], [1.461, 5.413, 14.638], [2.029, 6.288, 18.28], [6.626, 0.976, 17.624], [5.635, 5.053, 15.162], [1.252, 8.172, 12.369], [1.56, 0.999, 16.422], [7.13, 8.154, 13.112], [0.824, 1.07, 12.09], [8.728, 1.327, 14.28], [6.206, 8.03, 11.506], [2.947, 9.227, 14.37]]}, "structure_after_r2SCAN": {"cell_angstrom": [10.5, 10.5, 29.0], "elements": "Si Si O O Si O O Si O Si Si Si O O O O Si Si O O O O Si O O O O O Si O Si O O O O O Si O Si O Si O O O O O O O O O Si O Si Si Si Si O Si O O O O O Si Si O O O O O O Si O O O O O O Hf O O O O O Hf O O Hf O Hf O O Hf O O O Hf Hf O Hf Hf O O Hf O O O O Hf Hf O Hf Hf Hf O O O O Hf O O O O O O O Hf O Hf Hf O O Hf O O O O Hf Hf Hf O Hf O O O O Ho O O O Ti O Ti O O O Ti O Ho O O O Ti Ti Ti O O", "tags": "10011110111001011101001010100101101010011100011111101000111000010011101011221221211222222111112112122221121222212121111222111111212221212121112211111111111111111111111", "positions_angstrom": [[5.054, 3.972, 11.133], [10.06, 7.42, 6.275], [2.42, 7.739, 7.413], [3.812, 7.902, 9.666], [6.014, 5.052, 18.39], [0.789, 3.565, 9.434], [5.532, 4.886, 12.331], [6.4, 3.985, 6.821], [5.185, 9.906, 10.168], [9.048, 6.888, 15.641], [6.765, 0.786, 12.493], [7.18, 6.887, 5.968], [9.618, 8.591, 7.326], [1.562, 4.174, 13.698], [2.889, 2.609, 8.337], [0.832, 9.187, 9.789], [10.239, 3.708, 10.627], [7.601, 4.262, 9.602], [6.654, 5.325, 5.878], [9.564, 7.748, 11.13], [2.307, 5.9, 5.617], [6.117, 7.909, 5.238], [2.727, 8.322, 13.279], [0.992, 3.598, 6.811], [4.047, 4.471, 9.968], [8.722, 7.001, 5.409], [10.25, 10.243, 11.897], [6.251, 1.048, 8.385], [8.091, 9.01, 7.691], [2.852, 6.882, 14.126], [3.432, 8.661, 8.263], [1.884, 0.871, 10.559], [0.048, 6.488, 15.164], [0.709, 1.144, 8.258], [6.353, 3.547, 10.271], [4.889, 4.062, 7.39], [8.92, 6.274, 11.338], [2.571, 5.163, 8.092], [4.986, 8.916, 5.863], [5.612, 0.329, 16.133], [1.527, 0.067, 9.2], [4.724, 5.86, 17.737], [0.806, 8.001, 5.37], [0.138, 6.085, 7.035], [6.625, 2.439, 6.24], [7.412, 2.141, 13.144], [7.04, 0.935, 10.918], [4.389, 2.614, 11.726], [10.13, 5.174, 11.343], [7.917, 5.77, 10.162], [4.776, 8.486, 10.853], [2.778, 10.134, 8.256], [0.266, 8.824, 11.294], [1.266, 2.675, 8.146], [3.678, 4.028, 8.457], [6.469, 0.862, 6.76], [8.087, 6.354, 12.759], [4.098, 1.82, 13.079], [6.013, 3.457, 18.059], [7.447, 4.266, 8.02], [7.717, 10.283, 6.704], [4.834, 8.659, 7.469], [3.55, 8.438, 5.176], [6.556, 0.084, 9.645], [1.484, 5.181, 6.866], [7.299, 7.582, 7.454], [-0.013, 2.638, 11.802], [7.72, 9.523, 9.19], [7.551, 9.954, 12.992], [5.354, 0.035, 5.835], [3.813, 8.518, 12.124], [2.321, 7.546, 5.798], [3.006, 10.134, 18.134], [8.41, 4.838, 20.101], [4.023, 4.878, 23.663], [6.468, 8.372, 23.711], [8.396, 1.41, 19.975], [6.788, 6.62, 21.899], [7.904, 1.372, 22.179], [0.73, 3.87, 16.169], [4.067, 6.617, 21.703], [5.201, 8.263, 19.4], [2.752, 8.44, 20.09], [9.321, 10.12, 21.702], [7.905, 4.871, 22.185], [9.275, 8.372, 23.66], [4.021, 1.373, 23.654], [2.656, 8.369, 22.181], [6.463, 1.368, 23.704], [1.506, 8.69, 18.278], [5.472, 1.156, 19.206], [8.278, 5.491, 15.692], [8.842, 6.686, 19.196], [4.416, 8.294, 16.474], [9.269, 1.374, 23.655], [0.569, 9.251, 16.586], [4.334, 6.418, 15.787], [10.569, 6.62, 23.288], [0.52, 10.619, 19.019], [2.656, 4.871, 22.185], [5.321, 10.118, 23.282], [6.786, 3.122, 21.897], [1.541, 10.121, 21.901], [1.903, 1.424, 18.345], [7.268, 5.985, 18.172], [6.467, 4.867, 23.714], [2.734, 5.2, 16.133], [9.315, 3.125, 21.703], [5.318, 6.618, 23.29], [2.653, 1.372, 22.183], [4.066, 3.128, 21.704], [9.206, 9.525, 16.262], [7.908, 8.37, 22.184], [3.935, 6.723, 19.561], [1.537, 6.619, 21.894], [10.377, 8.15, 19.294], [10.168, 5.243, 18.101], [0.724, 3.032, 19.002], [9.335, 3.167, 19.561], [9.273, 4.878, 23.66], [4.069, 10.118, 21.698], [1.536, 3.12, 21.893], [3.062, 1.42, 20.095], [8.012, 8.342, 20.071], [3.174, 3.152, 18.094], [3.968, 2.6, 14.483], [4.334, 9.984, 19.623], [5.764, 8.239, 14.242], [10.568, 10.119, 23.29], [1.786, 4.739, 18.091], [1.218, 8.368, 23.71], [1.212, 1.372, 23.712], [5.318, 3.12, 23.29], [8.689, 2.94, 17.592], [1.216, 4.868, 23.711], [5.342, 4.965, 19.898], [4.025, 8.371, 23.653], [9.24, 9.935, 19.638], [10.567, 3.121, 23.288], [1.939, 2.448, 14.824], [8.542, 8.171, 14.751], [4.478, 2.971, 19.586], [6.792, 10.119, 21.891], [9.315, 6.622, 21.702], [2.549, 1.286, 13.056], [8.98, 7.594, 17.111], [7.06, 4.564, 13.792], [8.934, 3.392, 14.819], [8.462, 0.785, 15.542], [5.235, 0.627, 13.082], [4.746, 9.538, 15.271], [8.275, 10.179, 17.888], [9.471, 4.216, 16.546], [0.294, 1.407, 14.036], [2.69, 4.941, 19.959], [8.831, 3.311, 9.982], [1.558, 5.542, 14.744], [2.266, 6.797, 18.161], [6.897, 1.406, 17.497], [5.72, 5.356, 15.121], [1.311, 8.29, 12.446], [1.81, 1.4, 16.415], [7.104, 8.167, 13.094], [0.925, 1.133, 12.091], [9.002, 1.776, 14.174], [6.187, 7.941, 11.492], [3.066, 9.471, 14.363]]}, "notes_on_the_results": {"known_limit": "Where our DFT code holds a lanthanide's 4f shell in the core, it uses pslibrary's PAW files with an added f projector. That projector was set by agreement with VASP, so a repeat in VASP isn't wholly independent. "}, "run_times": ["melt and quench of 2 cells with the learned potential PET-MAD, 64 runs (167 atoms): 1,998 to 6,622 s each on 4 vCPUs (AMD EPYC, Intel Xeon).", "r²SCAN relaxation in our DFT code, 128 runs (167 atoms): 124 to 1,223 s each on 16 vCPUs (AMD EPYC, Intel Xeon).", "HSE06 single point in our DFT code, 4 runs (167 atoms): 518 to 1,206 s each on 16 vCPUs (AMD EPYC, Intel Xeon)."]}